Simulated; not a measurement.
{"formula": "SrZnNi(PO4)2", "space_group": "P-1", "property": "lattice thermal conductivity", "of": {"temperature_K": 300}, "method": {"name": "the phonons' Boltzmann equation with three-phonon, four-phonon and isotope scattering but none by spins, and wave-like tunnelling between branches, on forces from r²SCAN+U", "program": "The DFT code, phono3py 4.13 and FourPhonon 1.3, with our own scripts for the force constants", "known_error": "In our test of r²SCAN near 300 K on 44 crystals that are bonded in three dimensions, it lay typically 13% above single crystals' measured values and 50% above polycrystals', and one in ten was off by a factor of 2. None of those was a metal or a magnet, or held hydrogen."}, "notes": ["The crystal is taken as perfectly ordered, and any mixing of its elements on one kind of site, as in a solid solution, would usually lower the conductivity, and greatly if their masses differ widely.", "The conductivity is a mean over directions, for the perfect lattice as it is at 0 K, whether or not that survives to this temperature.", "The force constants were fitted to the forces in 70 randomly displaced supercells, with Born charges found by perturbation theory with PBEsol+U, on the crystal as relaxed in that, with a U of 6.2 eV on Ni.", "The forces are those of the antiferromagnetic state that was calculated, at 0 K. Heat that the spins carry is left out, and so is their scattering of phonons. That scattering would lower the lattice's part, above all where the spins are disordered. In our test at 300 K, MnF₂, MnO and MnTe, and NiO and Fe₂O₃ with a U, came out at 0.7 to 1.4 times their measured conductivities, but Cr₂O₃ at 3.4 times.", "The strongest bonds set the cubic forces' share, which says little of a loosely held atom.", "The carriers' medians are weighted by the heat that each mode carries, and that of the free path needn't be the product of the other two. These medians follow whichever modes still carry the heat, so more scattering can raise them.", "Branches are counted from the lowest at each wavevector.", "The phonons' mesh has 245 wavevectors, and a listed mode's share of the heat is that of all its equivalent wavevectors together. The modes nearest Γ also stand for the longer waves that the mesh misses, so their shares, and those of the lowest frequencies, depend on the mesh.", "Tunnelling between branches is in the conductivity, and is left out of the shares of the heat and of the medians.", "The grains' walls are taken to scatter every phonon. The values by axis within one grain have the bulk crystal's tunnelling.", "An element's sites are numbered in the order in which the structure lists them.", "The heat capacity and the diffusivity too are the vibrations' alone.", "Wavevectors q are in the reciprocal axes of the conventional cell.", "The remaining notes are on the crystal's structure and ground state.", "In our tests on oxides of divalent Mn or Ni, the gap in r²SCAN with a U was mostly too narrow, by up to 1.8 eV.", "r²SCAN+U can choose the wrong magnetic order, or give one to a crystal that really has none."], "structure": {"cell": {"a": 5.419, "b": 6.842, "c": 9.264, "alpha": 110.65, "beta": 101.73, "gamma": 97.95}, "sites": [["Sr", "2i", 0.2551, 0.2016, 0.4491], ["Zn", "2i", 0.4866, 0.3859, 0.144], ["Ni", "2i", 0.1381, 0.8534, 0.0607], ["P", "2i", 0.1003, 0.5758, 0.2636], ["P", "2i", 0.343, 0.0223, 0.8017], ["O", "2i", 0.122, 0.4096, 0.1017], ["O", "2i", 0.1211, 0.9523, 0.8686], ["O", "2i", 0.1591, 0.8005, 0.263], ["O", "2i", 0.1721, 0.4734, 0.7126], ["O", "2i", 0.2394, 0.9993, 0.6312], ["O", "2i", 0.3043, 0.5525, 0.3937], ["O", "2i", 0.451, 0.1171, 0.1936], ["O", "2i", 0.5015, 0.2526, 0.92]], "relaxed_in": "r²SCAN+U (U = 2.4 eV on Ni)", "starting_structure": "a calculated one from the Open Quantum Materials Database"}, "values": {"conductivity_W_per_m_K": 2.8, "conductivity_by_axis_W_per_m_K": {"a": 3.3, "b": 2.5, "c": 2.6}, "principal_conductivities_W_per_m_K": [2.4, 2.6, 3.4], "isotopically_pure_conductivity_W_per_m_K": 2.8, "conductivity_in_100_nm_grains_W_per_m_K": 2.0, "conductivity_by_axis_within_one_100_nm_grain_W_per_m_K": {"a": 2.5, "b": 1.8, "c": 1.9}, "frequency_below_which_heat_is_carried_in_100_nm_grains_cm-1": {"50%": 63, "90%": 160}, "percent_of_heat_by_the_lowest_three_branches_in_100_nm_grains": 67, "lattice_thermal_diffusivity_mm2_per_s": 1.2, "isochoric_heat_capacity_MJ_per_m3_K": 2.41, "heat_carriers": {"median_free_path_nm": 36, "median_speed_km_per_s": 3.0, "median_lifetime_ps": 9.3, "percent_of_heat_capacity_that_carries_half_the_heat": 0.43}, "frequency_below_which_heat_is_carried_cm-1": {"50%": 52, "90%": 137}, "percent_of_heat_by_frequency_cm-1": {"0 to 40": 30, "40 to 60": 26, "60 to 80": 21, "80 to 100": 6, "100 to 120": 4, "120 to 140": 4, "140 to 160": 3, "160 to 180": 1, "180 to 200": 1, "over 200": 5}, "percent_of_heat_by_branch": {"1": 25, "2": 30, "3": 21, "4": 3, "5": 2, "6": 2, "7 to 78": 17}, "modes_that_carry_the_most_heat": [{"branch": 2, "at": "q = (0, 1/7, −1/5)", "equivalent_wavevectors": 2, "frequency_cm-1": 27, "speed_km_per_s": 3.1, "lifetime_ps": 57, "percent_of_heat": 4.1}, {"branch": 3, "at": "q = (0, 0, 1/5)", "equivalent_wavevectors": 2, "frequency_cm-1": 46, "speed_km_per_s": 5.5, "lifetime_ps": 16, "percent_of_heat": 3.6}, {"branch": 3, "at": "q = (1/7, 0, 0)", "equivalent_wavevectors": 2, "frequency_cm-1": 63, "speed_km_per_s": 6.2, "lifetime_ps": 9.3, "percent_of_heat": 3.3}, {"branch": 2, "at": "q = (1/7, 0, 0)", "equivalent_wavevectors": 2, "frequency_cm-1": 32, "speed_km_per_s": 3.4, "lifetime_ps": 30, "percent_of_heat": 3.1}, {"branch": 2, "at": "q = (0, 1/7, 0)", "equivalent_wavevectors": 2, "frequency_cm-1": 27, "speed_km_per_s": 3.5, "lifetime_ps": 34, "percent_of_heat": 3.0}, {"branch": 3, "at": "q = (0, 1/7, 0)", "equivalent_wavevectors": 2, "frequency_cm-1": 41, "speed_km_per_s": 5.5, "lifetime_ps": 14, "percent_of_heat": 2.9}, {"branch": 3, "at": "q = (1/7, 0, −1/5)", "equivalent_wavevectors": 2, "frequency_cm-1": 60, "speed_km_per_s": 5.5, "lifetime_ps": 11, "percent_of_heat": 2.7}, {"branch": 1, "at": "q = (1/7, 0, 0)", "equivalent_wavevectors": 2, "frequency_cm-1": 28, "speed_km_per_s": 2.9, "lifetime_ps": 34, "percent_of_heat": 2.6}], "heat_capacity_weighted_anharmonic_linewidth_percent_of_frequency": 2.5, "cubic_forces_at_classical_thermal_displacements_percent_of_harmonic": 14, "four_phonon_percent_of_heat_carrying_phonons_scattering": 10, "tunnelling_percent_of_conductivity": 12}, "ground_state": {"method": "r²SCAN+U", "program": "dft", "energy_above_hull_meV_per_atom": 3, "magnetic_order": "antiferromagnetic"}, "notes_on_the_results": {"notes": ["The direction of the lowest principal value lies 22° from the normal to a and c.", "The conductivity would be 11% higher without four-phonon scattering, and unchanged in the relaxation-time approximation.", "Our own correction for the longest sound waves, which phono3py's mesh samples poorly, gives 18% of the conductivity.", "Tunnelling isn't calculated again for the mean values without four-phonon scattering, with one isotope of each element and in grains, but is held at 0.35 W/(m K).", "By the fitted force constants, the lowest optical mode at Γ is 73 cm⁻¹, with 50% of its kinetic energy on Sr, 26% on O (10% on O6) and 16% on Zn; and the lowest mode of the waves that double the cell, at q = (0, 0, 1/2), is 54 cm⁻¹, moving the atoms mostly along a, with 39% of its kinetic energy on O, 24% on Zn, 21% on Ni and 13% on P.", "A separate calculation of its harmonic spectrum, by frozen waves, found no imaginary mode at its own wavevectors."]}, "run_times": {"this_property": ["Drawing of randomly displaced supercells: 8 s on 4 vCPUs (Intel Xeon).", "r²SCAN+U single point, 74 runs (spin-polarised): from 26 s (156 atoms, 1 k-point) to 4.0 min (260 atoms, 4 k-points) on 16 vCPUs (AMD EPYC), summing to 1.7 h.", "PBEsol+U single point, 2 runs (52 atoms, spin-polarised): 27 s (24 k-points) and 50 s (72 k-points) on 16 vCPUs (AMD EPYC).", "PBEsol+U relaxation (52 atoms, 24 k-points, spin-polarised, 5 steps): 27 s on 16 vCPUs (AMD EPYC).", "PBEsol+U single point with band energies, 2 runs (52 atoms, 72 k-points, spin-polarised): 89 s (bands at 37 k-points) and 2.3 min (bands at 85 k-points) on 16 vCPUs (AMD EPYC).", "PBEsol+U DFPT permittivity and Born charges with their ground state (52 atoms, 24 k-points, 64-point k-mesh for the field's response in a reduced basis, spin-polarised): 14 min on 32 vCPUs (AMD EPYC).", "phono3py and FourPhonon, phonon Boltzmann transport with three-phonon scattering and randomly sampled four-phonon processes, after a fit of force constants to given forces (26 atoms, 245 three-phonon q-points): 19 min on 16 vCPUs (AMD EPYC).", "Together these used 42 vCPU-hours."]}}